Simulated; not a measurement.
{"formula": "CsK2FeH6", "space_group": "I4/mmm", "property": "magnetic ground state among collinear orders", "method": {"name": "r²SCAN", "program": "dft", "known_error": "On insulators without a U in our tests, it told rightly whether a magnet has a net moment or is an antiferromagnet in 124 of 135, missed measured ordered moments by 0.4 μB on average, and gave an order to 9 of 22 that really have none. Its competing phases and elements may have used any of our builds. Put on one zero, their energies agreed within 0.13 meV per atom in nine of ten, but about one magnetic run in fifty ended in another state."}, "notes": ["The moments are spins alone, and a site's is that within a sphere whose radius is about 0.4 of its atom's shortest bond.", "r²SCAN puts the magnetic metals Cr, Fe and Co too low in energy beside many of their compounds, so this crystal's energy above the hull may be too high."], "caution": "Some of these results are doubtful; see the notes after them.", "structure": {"cell": {"a": 5.739, "c": 9.253}, "sites": [["Cs", "2a", 0, 0, 0], ["K", "4d", 0, 0.5, 0.25], ["Fe", "2b", 0, 0, 0.5], ["H", "4e", 0, 0, 0.3244], ["H", "8j", 0.2218, 0.5, 0]], "relaxed_in": "r²SCAN", "starting_structure": "a calculated one, made by putting other elements into a structure from the Materials Project or the Crystallography Open Database and relaxing it with the learned potential PET-OMat"}, "values": {"magnetic_order": "antiferromagnetic", "kind_of_order_is_decided_in_this_method": true, "net_moment_μB_per_formula_unit": 0.0, "site_moments_μB": {"Fe": [0.87, -0.87]}, "list_of_orders": [{"order": "the ground state's order (spins opposed in none of the Fe–Fe pairs at 5.79 Å and all at 6.14 Å)", "energy_meV_per_magnetic_atom": -332}, {"order": "spins opposed in all of the Fe–Fe pairs at 5.79 Å and half at 6.14 Å", "energy_meV_per_magnetic_atom": -284}, {"order": "spins opposed in half of the Fe–Fe pairs at 5.79 Å and half at 6.14 Å", "energy_meV_per_magnetic_atom": -269}, {"order": "parallel spins", "energy_meV_per_magnetic_atom": 0}]}, "ground_state": {"method": "r²SCAN", "program": "dft", "energy_above_hull_meV_per_atom": 33}, "notes_on_the_results": {"notes": ["By their coarse meshes of k-points, the list's energies can be several meV off.", "Spins are parallel out to 5.74 Å, and opposed in all of the Fe–Fe pairs at 6.15 Å and in none at 8.12 Å. The spins form alternating (001) layers, 4.6 Å apart.", "This is the lowest state found from eight collinear starts. The list's distances and energies, per Fe, are from rougher runs with fewer k-points, on the structure relaxed from parallel spins. With the two compared states relaxed and with the full k-points, this state lies 339 meV per Fe below parallel spins. The list leaves out the state without moments, which lies at +487. In the list, the state at 0 is a metal.", "Without a U, the gap in r²SCAN of a compound with moments on an open d shell can be several times too narrow."]}}